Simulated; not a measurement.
{"formula": "Li4GeS4", "space_group": "Pnma", "property": "relaxed structure and ground state", "method": {"name": "BEEF-vdW", "program": "VASP 6.6.1", "in_general": "The crystal is relaxed with density functional theory in VASP, a plane-wave PAW code, using BEEF-vdW, a nonlocal van der Waals functional that was trained on molecules, solids and surfaces, with spin. DFT starts from a learned potential's guess (PET-MAD or PET-OMat) where that lies near the starting structure, and from the starting structure too where the guess goes far. A few collinear magnetic orders are tried wherever a moment survives, and the relaxation keeps the starting symmetry unless such an order lowers it. All this is at 0 K, for perfectly ordered crystals, without zero-point energy, spin–orbit coupling or a Hubbard U. VASP gives the energies, forces and stresses, and our own optimiser moves the atoms and the cell, with the stress corrected for the finite cutoff."}, "structure": {"cell": {"a": 14.082, "b": 7.78, "c": 6.237}, "sites": [["Li", "4a", 0, 0, 0], ["Li", "4c", 0.0875, 0.25, 0.373], ["Li", "8d", 0.1774, 0.5013, 0.8153], ["Ge", "4c", 0.4105, 0.25, 0.8512], ["S", "4c", 0.063, 0.25, 0.7675], ["S", "4c", 0.4137, 0.25, 0.2097], ["S", "8d", 0.1569, 0.5121, 0.2175]], "relaxed_in": "BEEF-vdW", "starting_structure": "a measured one from the Crystallography Open Database", "before_relaxation": {"space_group": "Pnma", "cell": {"a": 14.034, "b": 7.755, "c": 6.15}, "sites": [["Li", "4a", 0, 0, 0], ["Li", "4c", 0.0873, 0.25, 0.3685], ["Li", "8d", 0.1768, 0.5027, 0.8003], ["Ge", "4c", 0.4108, 0.25, 0.8506], ["S", "4c", 0.061, 0.25, 0.7685], ["S", "4c", 0.4129, 0.25, 0.2034], ["S", "8d", 0.1572, 0.5149, 0.2242]]}}, "values": {"volume_Å3_per_atom": 18.98, "density_g_per_cm3": 2.22, "formation_energy_eV_per_atom": -1.116, "band_gap_eV": 2.56, "least_direct_gap_eV": 2.65, "magnetic_order": "none"}, "measured": ["Measured at an unlisted temperature: a = 14.034 Å, b = 7.755 Å and c = 6.150 Å (Solid State Ionics 154, 789, 2002; COD 1531922). The relaxed volume is 2.1% larger. In the measured cell, the relaxed fractional coordinates put every atom within 0.10 Å of its measured place."], "notes_on_the_results": {"notes": ["Relaxed Li₄GeS₄: space group Pnma, 36 atoms in the primitive cell, 18.98 Å³ per atom, 2.22 g/cm³", "Neighbours: Li1 has 6 S (2 at 2.58, 2 at 2.59 and 2 at 2.92 Å) and 2 Li at 2.75 Å [LiS₆ octahedron, uneven bonds, angles 87 to 93°]. Li2 and Li3 have 4 S at 2.41 to 2.55 Å [LiS₄, with angles of 94 to 123°]. Ge has 4 S (3 at 2.24 and 1 at 2.27 Å) [GeS₄ tetrahedron, angles 106 to 112°]. S1 has 1 Ge at 2.27 Å and 5 Li (1 at 2.48, 2 at 2.55 and 2 at 2.58 Å). S2 has 1 Ge at 2.24 Å and 5 Li (2 at 2.41, 1 at 2.50 and 2 at 2.92 Å). S3 has 1 Ge at 2.24 Å and 4 Li at 2.41 to 2.59 Å. The shortest Li–Ge distance is 3.03 Å.", "Formation energy: −1.116 eV per atom, from bcc Li (space group Im-3m), Ge (space group Fd-3m) and orthorhombic S₈ (space group Fddd).", "Magnetism: no moments survive from a start with parallel spins.", "Band gap (BEEF-vdW): 2.56 eV, indirect, from Γ to a point near k = (0, 0, 0.33). The least direct gap is 2.65 eV, at a point near k = (0, 0, 0.34). Here k is in the reciprocal axes of the conventional cell."]}, "run_times": {"this_calculation": ["The learned potential PET-MAD, first guess at the structure, which DFT may not use (36 atoms): 14 s on 4 vCPUs (Intel Xeon).", "VASP, BEEF-vdW single point, 2 runs (36 atoms): 1.7 min (8 k-points, spin-polarised, light settings) and 2.5 min (36 k-points) on 32 vCPUs (Intel Xeon).", "The learned potential PET-OMat, finite-difference Hessian to precondition DFT's relaxation (36 atoms): 11 s on 4 vCPUs (Intel Xeon).", "VASP, BEEF-vdW relaxation (36 atoms, 8 k-points, 5 steps): 5.7 min on 32 vCPUs (Intel Xeon).", "VASP, BEEF-vdW single point with band energies (36 atoms, 18 k-points, bands at 62 k-points): 5.3 min on 32 vCPUs (Intel Xeon).", "Together these used 8.2 vCPU-hours."]}}